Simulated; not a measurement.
{"step": "Rh(C2H4)2(Cp)* → Rh(C2H4)(Cp)* + C2H4*", "abbreviations": {"Cp": "cyclopentadienyl, C5H5"}, "face": "RhAl(110)", "about": "Part of a network of reactions for the thermal atomic layer deposition of RhAl on itself. The slab was cut from the crystal at rev-vdW-DF2's lattice (a = 2.990 Å), and is 6.4 Å thick, with its lowest 50% of atoms held and Al and Rh outermost. In rev-vdW-DF2 it had the lowest surface energy of 8 endings of 5 low-index faces that aren't polar, each in its smallest cell, at chemical potentials midway between those of the film's equilibria with its two neighbouring solids. In rev-vdW-DF2's tests of this slab with Cl, CO and an adatom, a finer k-mesh than the energies' moved an energy of adsorption by up to 0.04 eV (2.3%), a wider cell (where the site was the same) by 0.009 eV (0.5%), and more held layers by 0.06 eV (3.7%), where the percentages are of those energies' mean size.", "method": "Plane-wave PAW DFT in our DFT code. rev-vdW-DF2 made the structures and vibrations, from starts that learned potentials proposed, and r²SCAN+rVV10, optB88-vdW and RPBE are single points on those structures. optB88-vdW is close kin to rev-vdW-DF2, so their agreement shows little, and RPBE has no dispersion, so it binds large fragments too weakly. A star marks what is adsorbed. Each fragment is alone in its cell on a clean face, where a film that grows is crowded and rough. Energies are electronic, with no zero-point energy unless they say so. The slab is Al56Rh56, with its lowest 56 atoms held, in a cell of 1.77 nm² by 27.5 Å, with a dipole correction. Its k-mesh is 2×2 shifted for structures and 2×2 shifted for energies, which are extrapolated from a Gaussian smearing of 0.2 eV. Each energy had a search for lower electronic states. rev-vdW-DF2's also tested for a magnet, and the other methods have spin only where it found one. Wavenumbers are with the slab held still, so by the reduced mass the stretch of a bond to one of its atoms is too low, by up to about half where that atom is much the lighter. Reactants and products are each at their lowest found, and apart, from runs that aren't among those timed here. For a metal complex that any cycle doses, a whole silane, H2, O2, O3 and N2O, that is only among the forms in which it lands from the gas. Free molecules and solids were relaxed in rev-vdW-DF2 too, in cells and meshes of their own, and each method has one cutoff for them and the slab. Atoms count as bonded within 1.22 times the sum of their covalent radii plus 0.1 Å, and hollows of different stacking aren't told apart.", "search": "The learned potential PET-MAD began 32 scans, and refined the lowest. Another learned potential climbed from 32 copies of the lowest tops. DFT tried 3 of the lowest paths, and a lower one may exist. Moves between sites and conformers are taken to be faster than the step. One calculator jumped between all these structures, which is the likely cause of any warning on its trajectory's energy.", "known_errors": ["Against 15 barriers of small molecules on Ru, Rh, Ir and NiAl, derived from measurements (three are those of functionals that match molecular beams, one of them RPBE), the mean absolute error was 0.41 eV (46% of the mean size) in rev-vdW-DF2, 0.50 (55%) in r²SCAN+rVV10, 0.35 (39%) in optB88-vdW and 0.16 (18%) in RPBE. On average rev-vdW-DF2 put the 7 from the gas 0.56 eV (77%) too low, the 5 splittings on the surface 0.29 eV (31%) too low and the 3 recombinations 0.28 eV (22%) too high. In rev-vdW-DF2, 29 differences between them of over 0.2 eV (0.87 on average) were 58% off, and 86% had the right sign. So rev-vdW-DF2 missed our pass mark (0.2 eV and 25%, with differences under 50% off and 85% right in sign). RPBE met it. Trends between faces are barely tested. No measured case had a halogen, a precursor or a large ligand, or was on Mo or a silicide.", "In all 26 whole reactions that were checked against tabulated enthalpies (of metal halides, carbonyls and RuO₄), all four methods put the way from the gaseous precursor to the film too far uphill, by a mean 1.6 to 1.9 eV a molecule (47% to 57% of the mean size). Their spread doesn't show this error, and how it's shared among the steps is unknown.", "A random 162 steps were searched again on PET-MAD alone, about three times as hard and from another seed. In rev-vdW-DF2 its top was over 0.1 eV lower (about 14% of a typical barrier) in 24, and that much higher in 11. Only 10 of the lower ones were converged saddles that lead to the products, and those were at most 0.5 eV lower.", "As a test of the program alone, VASP made r²SCAN+rVV10 single points on the same structures for 1099 steps of smaller fragments without spin. Its barriers differed from our DFT code's by a mean 0.004 eV (0.6% of their mean size), and by at most 0.03."], "outcome": "On the lowest proposed path DFT couldn't converge this step's saddle, so the barrier is only an estimate, which may be too high or too low. The top is no stationary point: DFT relaxed it with its reacting coordinates held where PET-MAD's path was highest, and with springs on any other bond within the adsorbate that was about to part. ", "reaction_energy_eV": {"rev-vdW-DF2": -1.56, "r²SCAN+rVV10": -1.73, "optB88-vdW": -1.41, "RPBE": -0.61, "range": "1.12 eV, 84% of their mean size (0.32 eV without RPBE)", "signs": "agree"}, "in_rev-vdW-DF2": {"apart": {"Rh(C2H4)2(Cp)*": "C to 1 Rh", "Rh(C2H4)(Cp)*": "Rh to 2 Al and 2 Rh; C to 1 Rh (×2); C to 1 Al and 1 Rh", "C2H4*": "C to 1 Rh (×2)"}, "at_the_top": {"bonds_to_the_slab_Å": {"C16–Rh(s)": [2.39], "C18–Rh(s)": [2.35]}, "own_bonds_Å": {"C2–C5": 1.33, "Rh1–C8": 2.1, "Rh1–C11": 2.09, "C8–C11": 1.42, "Rh1–C14": 2.08, "Rh1–C16": 2.36, "C14–C16": 1.48, "Rh1–C18": 2.45, "C16–C18": 1.44, "Rh1–C20": 2.23, "C18–C20": 1.48, "Rh1–C22": 2.18, "C14–C22": 1.45, "C20–C22": 1.42}, "bader_charge_e": -0.08, "bader_charges_e": {"Rh1": 0.38, "C2": -0.05, "C5": -0.05, "C8": -0.13, "C11": -0.1, "C14": -0.08, "C16": -0.13, "C18": -0.15, "C20": -0.14, "C22": -0.11}, "work_function_eV": {"clean": 5.02, "with_it": 4.49}, "d_band_centre_of_the_bonded_atoms_when_clean_eV": -1.62, "largest_move_of_a_slab_atom_Å": 0.17, "wavenumbers_cm-1": "20 26 30 44 55 60 68 77 80 90 102 105 121 150 154 246 306 388 419 452 499 541 640 752 766 783 784 798 807 835 848 853 864 902 930 932 942 953 969 1017 1026 1029 1057 1181 1185 1200 1224 1284 1292 1336 1348 1383 1411 1422 1471 1627 2991 3002 3008 3023 3066 3086 3088 3088 3096 3105 3113 3117 3139"}}, "notes": ["Rh(C2H4)2(Cp)* is taken as it lands from the gas, with no full bond from its Rh to the slab. A form with one may be much lower, and may be the one in which it lands on another face.", "Whatever has over nine atoms other than H is in a wider cell than the rest. Each energy is taken against its own cell's clean slab.", "In RPBE the reactant lies above the free molecule at this structure, so that method's rates here mean little."], "run_times": ["a search for a fragment's poses with the learned potential PET-MAD (135 atoms): 940 s on 16 vCPUs (AMD EPYC).", "a search for a step's saddles with the learned potential PET-MAD (135 atoms): 2,069 s on 16 vCPUs (AMD EPYC).", "rev-vdW-DF2 search for a saddle and its ends in our DFT code, with the learned potential PET-MAD choosing the steps (135 atoms): 3,744 s on 16 vCPUs (AMD EPYC).", "rev-vdW-DF2 relaxation of a slab in our DFT code (112 atoms): 67 s on 16 vCPUs (AMD EPYC).", "rev-vdW-DF2 single point on a slab in our DFT code, with a search for lower electronic states, 3 runs (112 to 135 atoms): 45 to 396 s each on 16 vCPUs (AMD EPYC).", "r²SCAN+rVV10 single point on a slab in our DFT code, with a search for lower electronic states, 2 runs (112 to 135 atoms): 139 to 345 s each on 16 vCPUs (AMD EPYC, Intel Xeon).", "optB88-vdW single point on a slab in our DFT code, with a search for lower electronic states, 2 runs (112 to 135 atoms): 38 to 62 s each on 16 vCPUs (AMD EPYC).", "RPBE single point on a slab in our DFT code, with a search for lower electronic states, 2 runs (112 to 135 atoms): 48 to 219 s each on 16 vCPUs (AMD EPYC, Intel Xeon).", "searches for saddles and their ends with a learned potential, and not DFT (135 atoms): 13 s on one shared H100.", "rev-vdW-DF2 force constants of an adsorbate by finite differences in our DFT code, 4 runs (135 atoms): 1,025 to 1,820 s each on 16 vCPUs (AMD EPYC, Intel Xeon)."]}